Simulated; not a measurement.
{"formula": "Mg2Mo3O8", "space_group": "P6_3mc", "property": "point defect", "of": {"defect": "interstitial H"}, "method": {"name": "r²SCAN supercell at one k-point, searched from several starting structures in PBEsol, corrected for its size, and set against HSE06's band edges", "program": "VASP 6.6.1, with our DFT code for the band edges and the permittivity, and pydefect 0.10.1 for the correction", "known_error": "Hydrogen's levels were 0.07 eV from measured ones on average in eight semiconductors; formation energies were 0.5 eV off for Schottky and Frenkel pairs, nearly all in halides, and a like calculation of neutral oxygen vacancies was 0.8 eV off."}, "notes": ["Charges from +1 to −1 were calculated, in a supercell of 78 atoms whose images lie 10.0 Å apart. There, at one mean-value k-point, away from Γ, VASP relaxed twelve defect structures with PBEsol, and then, with r²SCAN, the best at each charge that the defect held. A relaxation stops, often at its first step in the second functional, once it is predicted to gain under 4 meV more in the first or 8 meV in the second, and that gain is counted. One that runs out of steps may have up to 50 meV left. The size correction (after Kumagai and Oba) uses a static permittivity of 7 to 21 by axis.", "Only its likeliest places were calculated, so a lower one may have been missed. Only the nearest neighbours are listed, so longer bonds may be left out.", "The remaining notes are on the crystal's structure and ground state.", "A real form can lie above another if it is made at high pressure or temperature. DFT can also misrank two forms, as r²SCAN puts rutile above anatase, and hcp Co above bcc."], "caution": "Some of these results are doubtful; see the notes after them.", "values": {"host_band_gap_eV": 1.9, "stable_charges": [1, 0], "further_charges_may_be_stable": true, "transition_levels": [{"charges": "+1/0", "above_valence_band_eV": null, "below_conduction_band_eV": null}], "formation_energy_with_fermi_level_at_valence_band_top_eV": {"+1": -0.89, "0": null}, "formation_energy_with_fermi_level_in_mid_gap_eV": 0.06, "growth_for_these_energies": {"favours_the_defect": "most", "chemical_potentials_from_elements_at_0_K_eV": {"H": -0.71}, "in_equilibrium_with": ["H₂ gas at 1000 K and 1 bar"]}}, "structure": {"cell": {"a": 5.752, "c": 10.338}, "sites": [["Mg", "2b", "1/3", "2/3", 0], ["Mg", "2b", "1/3", "2/3", 0.3947], ["Mo", "6c", 0.1826, 0.8174, 0.6799], ["O", "2a", 0, 0, 0.0836], ["O", "2b", "1/3", "2/3", 0.8172], ["O", "6c", 0.1688, 0.8312, 0.2729], ["O", "6c", 0.4836, 0.5164, 0.5492]], "relaxed_in": "r²SCAN", "starting_structure": "a calculated one from the Materials Project"}, "ground_state": {"method": "r²SCAN", "program": "our DFT code", "energy_above_hull_meV_per_atom": 59, "magnetic_order": "none"}, "notes_on_the_results": {"notes": ["Aligned by the mean electrostatic potential, HSE06's valence-band top lies 0.53 eV below r²SCAN's, and its conduction-band bottom 0.33 eV above r²SCAN's, whose gap is 1.05 eV with the supercell's settings. Unless it is said below, a deep level stays put while those edges move, so its depth changes by that edge's shift.", "The level (+1/0) isn't settled: at a charge of 0, the search for a trapped electron found only one that has at most a quarter of its orbital on any one atom, and whose depth this method can't give. Such a carrier can still be a small polaron that one atom shares with its neighbours. By r²SCAN or r²SCAN+rVV10, with the self-interaction taken out, most that we examined had over two thirds of their orbital on seven atoms. It isn't known whether the defect can turn negative.", "At a charge of +1, it has 1 O at 0.98 Å.", "These further numbers aren't settled. A state at a charge of 0 isn't counted, since a carrier might trap itself more deeply. If it is counted, then by r²SCAN's own states, at +1, 0 and −1, (+1/0) lies 1.86 eV inside the conduction band. At a charge of 0 the search for a trapped electron found one that is bound by 0.58 eV, but only 22% of it lies on its leading atom. The distortion that traps the electron costs 0.42 eV, so that its light would peak at 0.90 eV.", "These numbers aren't settled, and are only for information. With the Fermi level at the valence-band top, the formation energy came out at 0.88 eV or less at a charge of 0. A bound isn't a run's energy, but that of the next charge with a weakly bound carrier added.", "With the Fermi level at the valence-band top, the formation energy is 4.07 eV at a charge of −1. By these runs that charge is never stable, and in a larger cell the defect may not keep it.", "H₂ is taken as no richer than at 1000 K and 1 bar, and all else is at 0 K. Steam and hydrogen's other gaseous compounds are counted only as solids at 0 K, so in a crystal that hydrogen reduces easily the true formation energy is higher. With the Fermi level less than 0.89 eV above the valence-band top its energy is below zero, so it would form until it had pushed the Fermi level back.", "The remaining notes are on the crystal's structure and ground state.", "The crystal lies 59 meV per atom above another structure of this formula, one from our own calculations in space group P6_3mc too but with its atoms arranged differently.", "At its size, the gap in r²SCAN is typically 20 to 40% too narrow, by our tests, and can be under half the real one."]}, "run_times": {"this_property": ["Our DFT code, r²SCAN single point (26 atoms, 48 k-points): 7 s on 4 vCPUs (AMD EPYC).", "Our DFT code, HSE06 single point with band energies (26 atoms, 75 k-points, bands at 2 k-points): 2.0 min on 16 vCPUs (AMD EPYC).", "Our DFT code, r²SCAN single point with band energies (26 atoms, 75 k-points, bands at 4 k-points): 11 s on 4 vCPUs (AMD EPYC).", "Our DFT code, r²SCAN DFPT Γ-point phonons, permittivity and Born charges with their ground state (26 atoms, 108 k-points, further k-points of its own for the field's response): 1.9 min on 16 vCPUs (AMD EPYC).", "pydefect, finite-size charge corrections, 17 runs: 2 to 4 s each on 4 vCPUs (AMD EPYC), summing to 43 s.", "Its runs, timed or not, include those on the perfect crystal, and any on an element, but not those behind its hull of competing phases."]}}